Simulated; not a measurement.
{"property": "migration barrier, by several methods", "host": "WS2", "host_structure": "bulk 2H", "defect": "interstitial N", "charge": 0, "unpaired_electrons": 1, "definition": "The highest point of the lowest path that was found on which the guest can travel without end in at least one direction, counted from the defect's lowest form (a form is a relaxed local minimum), at a fixed charge and spin. As for diffusion in equilibrium, the path needn't pass through that form, though a guest that starts there has to get out of it first. The guest may take a host atom's site while that atom stays beside it (within 3.3 Å for the lowest form, unless the path has a lower one, and about 4.7 Å on the way, or 0.3 Å more in the larger cell). It leaves out the energy to form the defect, and any trapping at others. That path is r²SCAN's, for travel within the (0 0 1) plane. A rough first look in r²SCAN tried the charges +3, +1, 0 and −1, and set aside +3, for which it had no lowest form that held its carriers. This one was taken as the lowest of the rest over part of the gap. It needn't be the stable one at a given Fermi level.", "in_every_method": "The structures are r²SCAN's, in fixed supercells on the host's measured lattice (Schutte et al., 1987, doi:10.1016/0022-4596(87)90057-0), and the other methods' values are at those. A method shares the doubts of those that it builds on. There is no zero-point, thermal or spin–orbit term, and the two functionals have no added dispersion term. The number of unpaired electrons is held.", "check_against_measurements": "Only the two functionals were set against measurements of anything like this defect. The search can miss a lower form or path, which no later method would mend, and a measured barrier can include trapping or be along a harder direction.", "methods": [{"method": "r²SCAN", "program": "dft", "how": "Plane-wave PAW DFT, on the host's measured lattice (Schutte et al., 1987, doi:10.1016/0022-4596(87)90057-0), with the supercell fixed and all atoms free, but for one far atom in each layer, whose two coordinates along the layer were fixed to keep the layers in register. Forms were relaxed from many starts and joined by climbing-image elastic bands, in r²SCAN at 420 eV, in 72 sites with one mean-value k-point. The search then went on from its low forms and hops in 192 sites with one mean-value k-point. In all it took 126 relaxations and 92 bands in r²SCAN. r²SCAN's barrier is from single points on the deciding structures, at 520 eV with 2×2×2 k-points. Those runs were made earlier, and aren't among the times below.", "known_error": "It missed 10 loosely measured barriers of interstitials, most in nitrides, by 0.43 eV on average (at worst 1.15 too low).", "barrier_eV": 2.63}, {"method": "HSE06", "program": "dft", "how": "r²SCAN's value, plus the change from r²SCAN to HSE06 in self-consistent single points, in 72 sites at 520 eV with one mean-value k-point.", "known_error": "With its own structures it did about as well as r²SCAN on those.", "barrier_eV": 2.76}, {"method": "RPA+ on r²SCAN's orbitals", "program": "dft", "how": "r²SCAN's value, plus the change from r²SCAN to exact exchange with random-phase correlation and a local short-range correction, evaluated once on r²SCAN's orbitals. That is for the whole cell of 72 sites at 500 eV, without the cores' correlation, at the one k-point (½, ½, 0).", "known_error": "It wasn't checked on this sort of defect, and was no nearer than r²SCAN to other guests' measured barriers. Another k-point moved its change by up to 0.24 eV in a test with a small gap, and by 0.03 or less in four others.", "doubts": ["Some of these results are doubtful; see the notes after them."], "barrier_eV": 2.88, "each_run_with_its_scf": ["36.1 minutes on 32 vCPUs, with 29 GiB", "36.5 minutes on 32 vCPUs, with 29 GiB"], "notes_on_the_results": {"doubts": ["The program warned of lost_moment, as given below."]}}, {"method": "RPA+ on HSE06's orbitals", "program": "dft", "how": "HSE06's value, plus the change from HSE06 to exact exchange with random-phase correlation and a local short-range correction, evaluated once on HSE06's orbitals. That is for the whole cell of 72 sites at 500 eV, without the cores' correlation, at the one k-point (½, ½, 0).", "known_error": "It wasn't checked on this sort of defect, and was no nearer than r²SCAN to other guests' measured barriers. Other k-points moved its change by up to 0.05 eV in five hops in Si and Ge.", "doubts": ["Some of these results are doubtful; see the notes after them."], "barrier_eV": 2.89, "each_run_with_its_scf": ["52.3 minutes on 32 vCPUs, with 43 GiB", "45.4 minutes on 32 vCPUs, with 43 GiB"], "notes_on_the_results": {"doubts": ["The program warned of gap_may_close and lost_moment, as given below."]}}, {"method": "CCSD(T) embedded in RPA+", "program": "dft", "how": "The value in RPA+ on HSE06's orbitals, plus the change when coupled cluster with singles, doubles and perturbative triples replaces it for 21 electrons on and around 1 N and 2 S, in the same cell and at the same k-point. It keeps about 8 to 11 virtual natural orbitals for each occupied one, with an MP2 correction for more. The rest of the crystal stays in RPA+.", "known_error": "It wasn't checked on this sort of defect, and was no nearer than r²SCAN to other guests' measured barriers. A larger region or more virtual orbitals moved it by up to 0.03 eV in five simple closed-shell hops.", "doubts": ["Some of these results are doubtful; see the notes after them."], "barrier_eV": 2.86, "each_run_with_its_scf_and_rpa": ["73.9 minutes on 32 vCPUs, with 43 GiB", "80.1 minutes on 32 vCPUs, with 43 GiB"], "notes_on_the_results": {"doubts": ["The program warned of gap_may_close and lost_moment, as given below."]}}], "warnings_in_those_runs": {"lost_moment": "An atom or the cell lost its initial magnetic moment.", "gap_may_close": "In an SCF for embedding: The band gap may be spurious or overestimated because this calculation uses exact exchange with too few k-points.", "correlation_precision": "With these settings, the correlated method runs partly below double precision."}, "structures": {"about": "r²SCAN's places in the smaller cell, in Å, of the atoms near the change, at the minimum and then at the saddle, where like atoms are paired by nearness. The saddle needn't lie beside the minimum, so the arrows needn't show a single hop, and an atom's periodic image may be nearer to the guest than the place that is shown. A star marks CCSD(T)'s region.", "unit_cell_ang": [[3.153, 0.0, 0.0], [-1.577, 2.731, 0.0], [0.0, 0.0, 12.323]], "supercell_ang": [[0.0, 10.922, 0.0], [-9.459, 5.461, 0.0], [0.0, 0.0, 12.323]], "atoms": ["N* 0.00 0.00 0.00 → -1.03 -0.06 -2.17", "S* -0.22 -0.12 -1.63 → -0.21 -0.10 -0.69", "S* -1.61 -0.94 -3.75 → -1.41 -0.79 -3.65", "W 1.53 -0.91 1.08 → 1.50 -0.95 0.87", "W -0.03 1.78 1.08 → -0.06 1.76 0.88", "W -1.57 -0.91 1.07 → -1.67 -0.97 0.98", "S -0.02 -0.01 2.69 → -0.05 -0.04 2.47", "S 0.01 1.84 -3.73 → 0.07 1.86 -3.74", "S -3.13 -0.02 -0.55 → -3.25 -0.06 -0.59", "S 1.60 -0.92 -3.73 → 1.62 -0.89 -3.72", "S -1.58 -2.71 -0.55 → -1.64 -2.77 -0.62", "S 3.07 -0.02 -0.55 → 3.10 -0.03 -0.67", "S 1.52 2.67 -0.55 → 1.53 2.70 -0.66", "S -1.56 2.67 -0.55 → -1.64 2.70 -0.66", "S 1.53 -2.69 -0.55 → 1.54 -2.78 -0.66", "S -3.15 1.81 -3.69 → -3.12 1.85 -3.67"]}, "run_times": ["r²SCAN single point, in the DFT code, 2 runs (73 atoms): 16 to 17 s each on 16 vCPUs (AMD EPYC).", "HSE06 single point, in the DFT code, 2 runs (73 atoms): 103 to 127 s each on 16 vCPUs (AMD EPYC).", "RPA+ single point on r²SCAN's orbitals, in the DFT code, 2 runs (73 atoms): 2,169 to 2,191 s each on 32 vCPUs (AMD EPYC).", "RPA+ single point on HSE06's orbitals, in the DFT code, 2 runs (73 atoms): 2,726 to 3,141 s each on 32 vCPUs (AMD EPYC).", "CCSD(T) within RPA+ single point on HSE06's orbitals, in the DFT code, 2 runs (73 atoms): 4,433 to 4,810 s each on 32 vCPUs (AMD EPYC)."]}